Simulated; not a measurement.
{"formula": "In2GaAs3", "space_group": "I-4m2", "property": "surface energy and band edges", "of": {"face": "(1 1 6)", "termination": "In2GaAs3, with In2GaAs3 at 2.10 Å beneath it as cut"}, "method": {"name": "r²SCAN+rVV10 on a slab, with HSE06 for the band edges that are marked so", "program": "dft", "known_error": "In our tests on ten faces, ionisation energies were on average 0.4 eV off in HSE06 and 0.8 in r²SCAN, and up to 1.1 and 1.7 too low (MgO), and seven faces' affinities 0.3 and 0.4 eV off on average, and up to 0.9 and 1.2; the surface energy is untested."}, "notes": ["The cut breaks 5.4 In–As (2.61 to 2.62 Å) and 2.7 Ga–As (2.49 Å) bonds per nm², for the two new faces together.", "The slab is bare and stoichiometric. A learned potential (PET-OMat) chose its cut and starting positions, from which r²SCAN+rVV10 relaxed it, with its middle held. A reconstruction may have been missed."], "caution": "The crystal's structure or ground state is in some doubt; see the notes after the results.", "values": {"surface_energy_J_per_m2": 0.71, "ionisation_energy_eV": 5.04, "electron_affinity_eV": 4.79, "ionisation_energy_hse06_eV": 5.17, "electron_affinity_hse06_eV": 4.58, "gap_at_face_eV": 0.25, "tensile_surface_stress_averaged_over_directions_N_per_m": 0.6, "outer_atoms_move_out_from_slab_middle_A": {"As": {"least": 0.2, "greatest": 0.32}, "In": -0.42, "Ga": -0.55}}, "structure": {"cell": {"a": 4.19, "c": 17.892}, "sites": [["In", "4e", 0, 0, 0.3373], ["Ga", "2a", 0, 0, 0], ["As", "2c", 0, 0.5, 0.25], ["As", "4f", 0, 0.5, 0.5748]], "relaxed_in": "r²SCAN+rVV10", "starting_structure": "a calculated one from the Materials Project", "slab": {"atoms": 48, "thickness_A": 16.8, "surface_cell": {"a": 5.93, "b": 12.61, "gamma": 90.0}}}, "ground_state": {"method": "r²SCAN+rVV10", "program": "dft", "energy_above_hull_meV_per_atom": 21, "magnetic_order": "none"}, "notes_on_the_results": {"notes": ["The remaining notes are on the crystal's structure and ground state.", "In r²SCAN+rVV10, a gap as narrow as this crystal's is often half the real one, or less."]}, "run_times": {"this_property": ["The learned potential PET-OMat, first guess at the structure, which DFT may not use (6 atoms): 8 s on 4 vCPUs (AMD EPYC).", "The learned potential PET-OMat, screening and relaxations of candidate slabs, 4 runs (at most 128 atoms): from 27 s (1 face) to 4.8 min (13 faces) on 16 vCPUs (AMD EPYC), summing to 6.8 min.", "r²SCAN+rVV10 relaxation in a fixed cell, 6 runs (cell with vacuum): from 23 s (24 atoms, 16 k-points, 5 steps) to 96 s (48 atoms, 12 k-points, 5 steps) on 16 vCPUs (AMD EPYC), summing to 5.3 min.", "r²SCAN+rVV10 single point, 10 runs (cell with vacuum): from 21 s (30 atoms, 6 k-points) to 2.7 min (36 atoms, 78 k-points) on 16 vCPUs (AMD EPYC), summing to 11 min.", "r²SCAN+rVV10 single point, 8 runs: from 26 s (12 atoms, 100 k-points) to 1.9 min (6 atoms, 1,248 k-points) on 4 vCPUs (AMD EPYC), summing to 5.5 min.", "r²SCAN+rVV10 single point with band energies, 3 runs (cell with vacuum): from 56 s (36 atoms, 25 k-points, bands at 28 k-points) to 2.7 min (48 atoms, 14 k-points, bands at 21 k-points) on 16 vCPUs (AMD EPYC), summing to 6.4 min.", "r²SCAN+rVV10 single point with band energies (6 atoms, 147 k-points, bands at 1 k-point): 11 s on 4 vCPUs (AMD EPYC).", "HSE06 single point (6 atoms, 147 k-points): 13 s on 16 vCPUs (AMD EPYC).", "HSE06 single point with band energies (6 atoms, 147 k-points, bands at 3 k-points): 47 s on 16 vCPUs (Intel Xeon).", "HSE06 single point, 3 runs (cell with vacuum): from 4.2 min (24 atoms, 9 k-points) to 32 min (30 atoms, 6 k-points) on 16 vCPUs (AMD EPYC), summing to 47 min.", "Together these used 21 vCPU-hours.", "These runs were for 5 cuts of its faces together."]}}